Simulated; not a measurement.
{"property": "adsorption energy", "adsorbate": "C2H6", "adsorbate_name": "ethane", "adsorbate_formula": "C2H6", "surface": "bare Cu(111)", "series": ["Adsorption of ethyl compounds, EtX, on bare Cu(111), changing the head group X", "Adsorption of the C2 hydrocarbons on bare Cu(111), changing the order of the C–C bond", "Adsorption of the straight alkanes on bare Cu(111), changing the chain's length", "Adsorption of C2H6 on the close-packed faces of bare metals, changing the metal", "Adsorption of C2H6 on the metals, nitrides and oxides that meet in selective deposition, changing the surface"], "definition": "The energy of the slab with one adsorbate, less those of the relaxed clean slab and the free adsorbate, so that a negative one means binding. It has no zero-point, thermal or spin–orbit term.", "method": "Plane-wave PAW DFT, with a dipole correction and Gaussian smearing of 0.2 eV, extrapolated to none. r²SCAN+rVV10 relaxed the slabs at a cutoff of 570 eV with a shifted 2×2 mesh, and their energies are single points with a shifted 4×4 mesh. rev-vdW-DF2 and vdW-DF2 each relaxed the lowest structure and its references again, with no search of its own (so a looser form may be lower in it) and with the slab scaled to its own lattice, at 510 eV (570 for vdW-DF2). The free adsorbate is in a box, at Γ with 0.01 eV of smearing. The DFT code's cutoffs are the middle of a smooth edge, and its single points have its search for lower electronic states. The slab's runs have no spin.", "slab": "The slab was cut from the bulk crystal, with 4 atomic layers. The lowest 2 are held at the bulk's places. Its cell has 64 Cu, and one adsorbate on one side, which is 1.14 per nm².", "search": "The learned potential PET-MAD with D3 and another learned potential proposed poses from 240 starts and 48 further moves. DFT took a few steps in 10 trials, and went on to relax 4. The search was for the whole molecule, and didn't look for its reactions, whose products may lie much lower. Starts were put in contact, so a barrier may lie between the gas and a structure here.", "known_errors": "Against 16 measured energies of NH₃ and small organic molecules on Cu, Ag, Au and Pt, r²SCAN+rVV10 failed our check. It missed them by 0.22 eV on average (31% of their mean), always binding too strongly, and changes between like cases by 0.22 eV (42%). The other methods' errors in the energies were 11% in rev-vdW-DF2, 34% in vdW-DF2 and 55% in RPBE (4 cases). Against the RPA on its own structures, on Cu, Ru, Mo and TiN, r²SCAN+rVV10 bound molecules more strongly by 0.42 eV on average (44%, in 38 cases), and atoms and radicals by 0.45 eV (12%, in 17). rev-vdW-DF2 did so by 21% and 13%. In 70 random cases, two searches that were at least as thorough as this one differed by over 0.05 eV in five (by up to 1.2 eV, or about 50%), and in a sixth only one of them found a minimum with the molecule whole. So a lower structure is missed in a few per cent or more. In 25 cases, 1.3 to 2 times the area moved the energy by 0.02 eV on average (1%), and 0.19 at most. On ten metallic faces two more held layers moved CO's and O's energies by 0.06 eV on average (2%), and by 0.13 at most.", "adsorption_energy_eV": {"r²SCAN+rVV10": -0.27, "rev-vdW-DF2": -0.2, "vdW-DF2": -0.2}, "agreement": "The 3 functionals agree on the sign. They span 0.07 eV, or 26% of r²SCAN+rVV10's value.", "in_r²SCAN+rVV10": {"geometry": {"about": "A bond here is a distance within 0.4 Å of the sum of two covalent radii, or 0.3 Å with H.", "binding": "No atom of it is within bonding distance of the surface, and it has no ordinary hydrogen bond.", "pair_that_comes_nearest_to_a_bond_ang": {"adsorbate H to surface Cu": 2.39}, "height_of_its_lowest_C_over_the_outermost_Cu_ang": 3.27, "its_most_changed_bonds_free_and_adsorbed_ang": {"C–H": [[1.091, 1.1], [1.091, 1.1], [1.091, 1.092], [1.091, 1.092]], "C–C": [[1.522, 1.519]]}, "largest_move_in_the_slab_but_for_H_ang": {"Cu": 0.01}, "shortest_distance_to_its_periodic_images_ang": 6.99}, "parts_of_the_energy_eV": {"straining_the_slab": 0.0, "straining_the_adsorbate": 0.0, "joining_the_two_in_those_shapes": -0.27}, "rVV10's_term_within_the_whole_eV": -0.19, "bader_charges_e": {"net_on_the_adsorbate's_atoms": -0.03}, "dipole_of_the_free_adsorbate_debye": 0.0, "work_function_clean_and_covered_eV": [4.93, 4.62], "d_band_centre_of_the_clean_site_from_the_fermi_level_eV": {"Cu": -2.6}, "structure": {"about": "In Å, from the slab's nearest atom, with z along the outward normal.", "cell_ang": [[10.07, 0.0, 0.0], [-5.035, 8.721, 0.0], [0.0, 0.0, 27.0]], "adsorbate": ["C 0.41 -0.37 3.28", "C 0.77 -1.85 3.26", "H 1.29 0.26 3.32", "H -0.22 -0.12 4.14", "H -0.16 -0.09 2.39", "H 1.30 -2.14 4.17", "H 1.43 -2.08 2.42", "H -0.12 -2.48 3.16"], "nearest_atoms_of_the_slab": ["Cu 0.00 0.00 0.00", "Cu 1.26 -2.19 0.00", "Cu -2.52 0.00 -0.01", "Cu -1.26 -2.19 -0.01", "Cu 3.78 -2.18 -0.01", "Cu 2.52 0.00 -0.01", "Cu -1.26 2.18 -0.01", "Cu 2.52 -4.37 -0.01", "Cu 1.26 2.18 -0.01", "Cu 0.00 -4.37 -0.01"]}}, "as_the_other_functionals_relaxed_it": {"rev-vdW-DF2": {"lattice_longer_by_percent": 1.3, "distance_from_its_H_to_Cu_ang": 2.54}, "vdW-DF2": {"lattice_longer_by_percent": 5.4, "distance_from_its_H_to_Cu_ang": 2.8}}, "orbital_levels_from_the_vacuum_eV": {"about": "An empty level within 1.2 eV of the vacuum is left out.", "r²SCAN+rVV10": {"free_adsorbate": {"highest_filled": -8.42}}}, "runs_below": "They are those on the slab with its adsorbate, and any that ran out of memory. The references' had like inputs, and are left out with their warnings. The first steps were stopped after six on purpose, which the DFT code can call a failure.", "run_times": ["relaxations with a learned potential, and not DFT (72 atoms): 6 s on one shared H100.", "search for poses with the learned potential PET-MAD-S 1.6.0 and D3 (72 atoms): 957 s on 16 vCPUs (AMD EPYC).", "r²SCAN+rVV10 first steps from several poses in the DFT code, 3 runs (72 atoms): 592 to 1,095 s each on 8 vCPUs (AMD EPYC).", "r²SCAN+rVV10 relaxation, 4 runs (72 atoms): 88 to 120 s each on 8 vCPUs (AMD EPYC).", "r²SCAN+rVV10 single point, 4 runs (72 atoms): 257 to 414 s each on 16 vCPUs (AMD EPYC).", "rev-vdW-DF2 relaxation (72 atoms): 292 s on 8 vCPUs (AMD EPYC).", "rev-vdW-DF2 single point (72 atoms): 177 s on 16 vCPUs (Intel Xeon).", "vdW-DF2 relaxation (72 atoms): 523 s on 8 vCPUs (AMD EPYC).", "vdW-DF2 single point (72 atoms): 122 s on 16 vCPUs (AMD EPYC)."]}